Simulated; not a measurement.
{"series": "Re on Hf's site in different crystals", "what_changes": "the host, in order of its band gap", "about": "These values are gathered from the members' own records, and the series may have further members that aren't given here. A pair of members is compared in the methods that have both. The methods disagree on it if two put it in opposite orders, each by more than any stated margin, and it's otherwise too close to tell if one is within that margin. Signs are counted likewise. A percentage is null where the mean size is within the margin. Agreement between methods doesn't show that they're right.", "quantities": [{"quantity": "the donor level, at which it stops being positive, in eV below the conduction-band bottom", "methods_and_checks": ["Each member is one guest atom in a supercell at one k-point, corrected for the cell's size, and usually by a larger cell in r²SCAN, which in narrow gaps has four. With VASP its structures were searched for in PBEsol and relaxed in r²SCAN, with rVV10 where that is named. The hybrids HSE06 and DD-RSH-CAM, in our DFT code, start mainly from those and from each other's, and r²SCAN's levels are set against HSE06's band edges, so the three aren't independent. Spin–orbit coupling is left out. Where an element has several sites, members may be on different ones. A value that isn't settled is left out, and the members' own records have further doubts. On 104 measured levels r²SCAN was 14% of the gap off on average, which passed our mark. It missed on 3d metals on a site and in Ge. On 105 measured levels HSE06 was 13% of the gap off on average, which passed our mark. It missed on 3d metals on a site, on interstitials and in Ge. On 98 measured levels DD-RSH-CAM was 16% of the gap off on average, which passed our mark. It missed on 3d metals on a site, on interstitials, in Ge, on single acceptors, on interstitial hydrogen and on 3d metals. The tests of the method as it's run here weren't blind: the calculation, and our rules for which values count, were refined after results on those cases had been seen, though nothing was fitted to them. In earlier blind tests against measurement, all three passed our mark on hydrogen and missed it on single donors, and r²SCAN passed it on 3d metals and missed it on single acceptors. A level in the gap is never negative, so the tally of signs says nothing here."], "members": [{"member": "HfS2 (P-3m1)", "note": "None was found in HSE06 and DD-RSH-CAM.", "r²SCAN+rVV10": 1.68}, {"member": "HfZrO4 (Cmmm)", "r²SCAN": 2.83, "HSE06": 2.84, "DD-RSH-CAM": 3.56}, {"member": "HfZrO4 (P-1)", "note": "It was also given starting structures that our other runs suggested, which other members may have lacked.", "r²SCAN": 2.4, "HSE06": 2.48, "DD-RSH-CAM": 3.18}, {"member": "HfZrO4 (P2_1)", "r²SCAN": 2.66, "HSE06": 2.74, "DD-RSH-CAM": 3.4}, {"member": "HfO2 (P2_1/c)", "r²SCAN": 2.76, "HSE06": 2.75, "DD-RSH-CAM": 3.45}, {"member": "HfO2 (Pca2_1)", "r²SCAN": 3.08, "HSE06": 3.02, "DD-RSH-CAM": 3.68}, {"member": "HfO2 (P4_2/nmc)", "r²SCAN": 2.91, "HSE06": 2.79, "DD-RSH-CAM": 3.43}, {"member": "HfSiO4 (I4_1/amd)", "r²SCAN": 4.1, "HSE06": 4.13, "DD-RSH-CAM": 5.15}], "agreement": {"margin": 0.05, "all methods": {"on_each_member's_sign": {"agree": 7, "disagree": 0}, "on_each_pair's_order": {"agree": 17, "disagree": 1, "too_close_to_tell": 3}}, "HSE06 against r²SCAN": {"on_each_member's_sign": {"agree": 7, "disagree": 0}, "on_each_pair's_order": {"agree": 17, "disagree": 0, "too_close_to_tell": 4}, "mean_difference": 0.00143, "mean_absolute_difference_as_percent_of_the_mean_size": 1.9, "mean_absolute_difference_in_changes_between_members_as_percent_of_their_mean_size": 15.1}, "DD-RSH-CAM against r²SCAN": {"on_each_member's_sign": {"agree": 7, "disagree": 0}, "on_each_pair's_order": {"agree": 17, "disagree": 1, "too_close_to_tell": 3}, "mean_difference": 0.73, "mean_absolute_difference_as_percent_of_the_mean_size": 24.6, "mean_absolute_difference_in_changes_between_members_as_percent_of_their_mean_size": 32.8}}}, {"quantity": "the acceptor level, at which it turns negative, in eV above the valence-band top", "methods_and_checks": ["Each member is one guest atom in a supercell at one k-point, corrected for the cell's size, and usually by a larger cell in r²SCAN, which in narrow gaps has four. With VASP its structures were searched for in PBEsol and relaxed in r²SCAN, with rVV10 where that is named. The hybrids HSE06 and DD-RSH-CAM, in our DFT code, start mainly from those and from each other's, and r²SCAN's levels are set against HSE06's band edges, so the three aren't independent. Spin–orbit coupling is left out. Where an element has several sites, members may be on different ones. A value that isn't settled is left out, and the members' own records have further doubts. On 104 measured levels r²SCAN was 14% of the gap off on average, which passed our mark. It missed on 3d metals on a site and in Ge. On 105 measured levels HSE06 was 13% of the gap off on average, which passed our mark. It missed on 3d metals on a site, on interstitials and in Ge. On 98 measured levels DD-RSH-CAM was 16% of the gap off on average, which passed our mark. It missed on 3d metals on a site, on interstitials, in Ge, on single acceptors, on interstitial hydrogen and on 3d metals. The tests of the method as it's run here weren't blind: the calculation, and our rules for which values count, were refined after results on those cases had been seen, though nothing was fitted to them. In earlier blind tests against measurement, all three passed our mark on hydrogen and missed it on single donors, and r²SCAN passed it on 3d metals and missed it on single acceptors. A level in the gap is never negative, so the tally of signs says nothing here."], "members": [{"member": "HfS2 (P-3m1)", "r²SCAN+rVV10": 1.5, "HSE06": 1.56, "DD-RSH-CAM": 1.74}, {"member": "HfZrO4 (Cmmm)", "r²SCAN": 4.29, "HSE06": 4.47, "DD-RSH-CAM": 5.24}, {"member": "HfZrO4 (P-1)", "note": "It was also given starting structures that our other runs suggested, which other members may have lacked.", "r²SCAN": 4.46, "HSE06": 4.62, "DD-RSH-CAM": 5.35}, {"member": "HfZrO4 (P2_1)", "r²SCAN": 4.17, "HSE06": 4.36, "DD-RSH-CAM": 5.1}, {"member": "HfO2 (P2_1/c)", "r²SCAN": 4.48, "HSE06": 4.67, "DD-RSH-CAM": 5.41}, {"member": "HfO2 (Pca2_1)", "r²SCAN": 4.22, "HSE06": 4.44, "DD-RSH-CAM": 5.19}, {"member": "HfO2 (P4_2/nmc)", "r²SCAN": 4.6, "HSE06": 4.73, "DD-RSH-CAM": 5.5}, {"member": "HfSiO4 (I4_1/amd)", "r²SCAN": 4.58, "HSE06": 4.67, "DD-RSH-CAM": 5.47}], "agreement": {"margin": 0.05, "all methods": {"on_each_member's_sign": {"agree": 8, "disagree": 0}, "on_each_pair's_order": {"agree": 22, "disagree": 0, "too_close_to_tell": 6}}, "DD-RSH-CAM against HSE06": {"on_each_member's_sign": {"agree": 8, "disagree": 0}, "on_each_pair's_order": {"agree": 23, "disagree": 0, "too_close_to_tell": 5}, "mean_difference": 0.685, "mean_absolute_difference_as_percent_of_the_mean_size": 16.3, "mean_absolute_difference_in_changes_between_members_as_percent_of_their_mean_size": 18.9}, "r²SCAN against HSE06": {"on_each_member's_sign": {"agree": 7, "disagree": 0}, "on_each_pair's_order": {"agree": 15, "disagree": 0, "too_close_to_tell": 6}, "mean_difference": -0.166, "mean_absolute_difference_as_percent_of_the_mean_size": 3.6, "mean_absolute_difference_in_changes_between_members_as_percent_of_their_mean_size": 30.5}}}, {"quantity": "formation energy from the elements at 0 K, with the Fermi level in mid-gap, in eV", "methods_and_checks": ["The guest comes from its element at 0 K, and any atom that it replaces returns to its own, so no compound limits their chemical potentials. The Fermi level is in the middle of HSE06's gap, and each method has its own lowest charge there. The elements have r²SCAN's structures and magnetic orders in each method, but for weak moments and moves worth under 0.05 eV, and any change that r²SCAN found in a larger supercell is added in each. Unless it's noted otherwise, the r²SCAN and rev-vdW-DF2 values are VASP's, shifted by our DFT code's difference from it on single points in r²SCAN. The HSE06 value comes from the same code and supercells as its levels, with no dispersion forces. The rev-vdW-DF2 value comes from single points in VASP on r²SCAN's structures and spins, at each charge within 0.5 eV of the lowest in r²SCAN. HSE06's and rev-vdW-DF2's formation energies haven't been checked against measurements."], "members": [{"member": "HfS2 (P-3m1)", "note": "HSE06's value rests on elemental Hf and Re, and a hybrid is poorly suited to a metal with partly filled d bands.", "r²SCAN+rVV10": 4.87, "HSE06": 4.57, "rev-vdW-DF2": 4.78}, {"member": "HfZrO4 (Cmmm)", "note": "The charge in mid-gap is 0 in r²SCAN, 0 in HSE06, +1 in rev-vdW-DF2. HSE06's value rests on elemental Hf and Re, and a hybrid is poorly suited to a metal with partly filled d bands. The shift of VASP's values is 0.50 eV downwards.", "r²SCAN": 7.2, "HSE06": 6.99, "rev-vdW-DF2": 7.21}, {"member": "HfZrO4 (P-1)", "note": "The shift of VASP's values is 0.59 eV downwards. It was also given starting structures that our other runs suggested, which other members may have lacked.", "r²SCAN": 7.54, "rev-vdW-DF2": 7.43}, {"member": "HfZrO4 (P2_1)", "note": "HSE06's value rests on elemental Hf and Re, and a hybrid is poorly suited to a metal with partly filled d bands. The shift of VASP's values is 0.59 eV downwards.", "r²SCAN": 7.66, "HSE06": 7.62, "rev-vdW-DF2": 7.55}, {"member": "HfO2 (P2_1/c)", "note": "HSE06's value rests on elemental Hf and Re, and a hybrid is poorly suited to a metal with partly filled d bands. The shift of VASP's values is 0.63 eV downwards.", "r²SCAN": 7.74, "HSE06": 7.64, "rev-vdW-DF2": 7.58}, {"member": "HfO2 (Pca2_1)", "note": "The charge in mid-gap is 0 in r²SCAN, +1 in HSE06, +1 in rev-vdW-DF2. HSE06's value rests on elemental Hf and Re, and a hybrid is poorly suited to a metal with partly filled d bands. The shift of VASP's values is 0.42 eV downwards.", "r²SCAN": 8.05, "HSE06": 7.78, "rev-vdW-DF2": 7.94}, {"member": "HfO2 (P4_2/nmc)", "note": "HSE06's value rests on elemental Hf and Re, and a hybrid is poorly suited to a metal with partly filled d bands. The shift of VASP's values is 0.66 eV downwards.", "r²SCAN": 7.78, "HSE06": 7.66, "rev-vdW-DF2": 7.63}, {"member": "HfSiO4 (I4_1/amd)", "note": "HSE06's value rests on elemental Hf and Re, and a hybrid is poorly suited to a metal with partly filled d bands. The shift of VASP's values is 0.45 eV downwards.", "r²SCAN": 9.66, "HSE06": 9.45, "rev-vdW-DF2": 9.73}], "agreement": {"margin": 0.1, "all methods": {"on_each_member's_sign": {"agree": 8, "disagree": 0}, "on_each_pair's_order": {"agree": 24, "disagree": 0, "too_close_to_tell": 3}}, "HSE06 against rev-vdW-DF2": {"on_each_member's_sign": {"agree": 7, "disagree": 0}, "on_each_pair's_order": {"agree": 18, "disagree": 0, "too_close_to_tell": 3}, "mean_difference": -0.101, "mean_absolute_difference_as_percent_of_the_mean_size": 2.0, "mean_absolute_difference_in_changes_between_members_as_percent_of_their_mean_size": 11.3}, "r²SCAN against rev-vdW-DF2": {"on_each_member's_sign": {"agree": 7, "disagree": 0}, "on_each_pair's_order": {"agree": 18, "disagree": 0, "too_close_to_tell": 3}, "mean_difference": 0.08, "mean_absolute_difference_as_percent_of_the_mean_size": 1.3, "mean_absolute_difference_in_changes_between_members_as_percent_of_their_mean_size": 11.7}}}]}